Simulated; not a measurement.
{"formula": "AuSn2", "space_group": "R-3m", "property": "Mössbauer parameters", "of": {"nucleus": "119Sn"}, "method": {"name": "r²SCAN", "program": "dft", "known_error": "In our tests its isomer shifts missed 27 measured ones by 0.12 mm/s on average, and its splittings were typically a quarter off, and too large for tin(II)."}, "notes": ["The parameters are for atoms at rest. Velocities are for the γ ray of 23.87 keV. The splitting has the sign of eQVzz, for the excited level's tabulated quadrupole moment Q of −132 mb (Stone, IAEA, INDC(NDS)-0833, 2021).", "The isomer shift is against CaSnO₃ or SnO₂, from the density at the nucleus by a straight line that is fitted to the measured shifts of 27 sites. How well it ranks similar crystals hasn't been tested.", "Spin–orbit coupling is left out, which can move the gradients at and beside Au and Sn. In our tests it moved some heavy elements' by next to nothing, and Bi's in Bi₂Se₃ by over half.", "The remaining notes are on the crystal's structure and ground state.", "r²SCAN puts grey tin, the reference for Sn, about 0.1 eV per atom too far below white tin, the metal (against the real difference in Mehl et al., arXiv:2010.07168). So a metal's formation energy can be about 0.1 eV too high for each Sn atom, as our fit to measured intermetallics also finds, with a wide scatter. That changes its energy above the hull only where elemental Sn is a competing phase."], "structure": {"cell": {"a": 4.963, "c": 10.596}, "sites": [["Au", "3a", 0, 0, 0], ["Sn", "6c", 0, 0, 0.2642]], "relaxed_in": "r²SCAN", "starting_structure": "a calculated one from the Alexandria database"}, "values": {"sites": {"Sn": {"isomer_shift_mm_per_s": 2.62, "quadrupole_splitting_mm_per_s": 0.63, "Vzz_1e21_V_per_m2": -7.65, "asymmetry": 0, "Vzz_axis": "along c (towards a neighbouring Au)"}}}, "ground_state": {"method": "r²SCAN", "program": "dft", "energy_above_hull_meV_per_atom": 60, "magnetic_order": "none"}, "notes_on_the_results": {"notes": ["By Löwdin's projections, Sn's valence shell holds 1.67 s and 2.52 p electrons, of which the p orbital along the axis of Vzz holds 0.89 electrons, and the two across it 0.81 each on average. These counts move charge from anions to cations, so they compare only between sites with like neighbours, and to about 0.03 electron. In our tests an imbalance of under 0.2 electron followed the gradient poorly. In a few test crystals an s electron was worth about +3.6 mm/s of shift, and a p electron −0.4.", "The remaining notes are on the crystal's structure and ground state.", "Another structure of this formula, a measured one (COD 7209398) in space group Pbca, lies 51 meV per atom below the crystal."]}, "run_times": {"this_property": ["r²SCAN single point with electric field gradients (3 atoms, 25×25×25 k-mesh): 23 s on 16 vCPUs (Intel Xeon).", "r²SCAN single point with electric field gradients (3 atoms, 18×18×18 k-mesh): 34 s on 4 vCPUs (Intel Xeon).", "r²SCAN single point (3 atoms, 15×15×15 k-mesh): 33 s on 4 vCPUs (Intel Xeon).", "Together these used 11 vCPU-minutes."]}}